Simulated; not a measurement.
{"reaction": "HfEt4 + H2S → HfEt3(SH) + C2H6", "what": "Exchange of Et in tetraethylhafnium with H2S, in the gas", "ligands": {"Et": "ethyl", "SH": "sulfanyl"}, "about": "Each species is calculated as one uncharged molecule in vacuum, in its lowest form found, whatever its form in a real solid, liquid or vapour. Molecules are chosen to fill series, and some have never been made.", "series": ["Exchange of Et in MEt4 with H2S, in the gas", "Exchange of X in HfX4 with H2S, in the gas", "Exchange of Et in HfEt4 with a co-reactant, in the gas"], "method": {"program": "The DFT code, in Gaussian basis sets, with all electrons and scalar relativity (X2C).", "structures": "Shapes, conformers and spins were searched with the learned potential OrbMol-v2. The lowest few of each spin were then relaxed in PBE0-D3(BJ), which also gave the harmonic vibrations. That used x2c-TZVPPall on C and H, and the energies' basis on other atoms.", "energies": "Single points on those structures, each with a search for lower electronic states, in x2c-TZVPPall (quadruple zeta from K on) with added diffuse functions, and with no counterpoise correction. Open shells are unrestricted, and so is a singlet where that lowers it. Each species has the spin that is lowest in ωB97M-V, which is the main method. ωB97M(2) is a double hybrid.", "CCSD(T)": "On restricted Hartree–Fock orbitals, in x2c-TZVPPall, plus MP2's change on going to x2c-QZVPPall with added diffuse functions. Hf to Hg instead have cc-pwCVTZ-PP and cc-pwCVQZ-PP, with core potentials. The valence is correlated, with any shells just under it, and the rest is frozen. It isn't extrapolated to a complete basis.", "thermal_terms": "An ideal gas at 1 bar, of rigid rotors with PBE0-D3(BJ)'s unscaled harmonic vibrations. The entropy of modes under about 100 cm⁻¹ is damped by Grimme's formula. Only one conformer counts, so entropies and free energies of floppy molecules are rough. All the methods share these terms, and the spin–orbit shift.", "charges_and_bond_orders": "Intrinsic charges and spin populations come from the DFT code's own form of intrinsic atomic orbitals, and bond orders are Wiberg–Mayer indices in similar orbitals.", "spin_orbit_coupling": "Its shift is that of self-consistent two-component PBE0, in a triple-zeta basis with spin–orbit core potentials on heavy atoms. A light degenerate radical has its first-order lowering instead, and a free F, Cl or Br atom has its hydride's shift plus that lowering (an atom's from the DFT code's built-in PBE atom)."}, "check_against_measurements": "This reaction counts as unchecked, as the check had too few cases like it. On 30 measured exchange enthalpies (nearly all the mean, per ligand, of replacing all of a centre's halides, methyls or hydrides with HF or water), ωB97M-V is off by a mean of 5 kJ/mol (11%), and passes the marks that were set beforehand.", "check_of_the_search": "Of 139 random reactions that were searched again, with 2.5 times the effort and other random starts, 0 of 263 species and 2 of 32 saddles came out over 4 kJ/mol lower. The largest fall in a barrier was 41 kJ/mol (13%). The reaction enthalpies moved by a mean of 0.1 kJ/mol (0.04%). That leaves out 1 whose repeat hadn't ended.", "products_less_reactants": {"enthalpy_at_298_K_kJ_per_mol": {"ωB97M-V": -150.1, "PBE0-D3(BJ)": -152.5, "r²SCAN-D4": -155.1, "ωB97M(2)": -153.5, "CCSD(T)": -154.2}, "agreement": "The 5 values agree on its sign. They span 5 kJ/mol, or 3% of ωB97M-V's.", "its_parts_kJ_per_mol": {"ωB97M-V electronic energy": -161.7, "spin–orbit shift": 0.3, "PBE0-D3(BJ) zero-point energy": 13.7, "heating to 298 K": -2.4}, "PBE0-D3(BJ)_entropy_at_298_K_J_per_mol_K": -2, "ωB97M-V_Gibbs_energy_at_1_bar_kJ_per_mol": {"298 K": -150, "500 K": -150, "700 K": -150}, "D3(BJ)_dispersion's_part_of_PBE0's_value_kJ_per_mol": 2.5}, "barrier": {"path": "One step, in the reactant's spin, in which one molecule of the co-reactant binds to the centre, and passes a hydrogen to the leaving ligand's donor atom. No other mechanism was searched, and one may be faster. Any complex of the two reactants isn't calculated here. Where a Lewis acid meets a base such as NH3 or H2O, the barrier from their complex can be higher by 100 kJ/mol or more.", "search": "It's the lowest found in 40 tries with the learned potential OrbMol-v2, refined in PBE0-D3(BJ). Only the potential's own saddle, which lies close by, was followed downhill to both sides.", "check_against_measurements": "This kind of step is unchecked, as the check had no such case. A check on 9 measured activation energies (of β-hydride elimination from alkyls of B, Al and Ga, and of the decay of SiH4, Si2H6 and GeH4) missed its marks, as only 5 gave a saddle in PBE0. With ωB97M-V added for such saddles, 9 of the same cases give one, and ωB97M-V is off by a mean of 10 kJ/mol (6.3%), and most on Si2H6, whose saddle lies under its products. Its changes between like molecules are 83% off, and too few are clear for a verdict.", "from_the_separate_reactants_to_the_saddle_without_tunnelling": {"enthalpy_at_298_K_kJ_per_mol": {"ωB97M-V": 11.2, "PBE0-D3(BJ)": -1.9, "r²SCAN-D4": -4.6, "ωB97M(2)": 8.3, "CCSD(T)": 7.4}, "agreement": "The 5 values disagree on its sign. They span 16 kJ/mol, or 141% of ωB97M-V's.", "its_parts_kJ_per_mol": {"ωB97M-V electronic energy": 11.4, "spin–orbit shift": 0.5, "PBE0-D3(BJ) zero-point energy": 4.2, "heating to 298 K": -4.9}, "PBE0-D3(BJ)_entropy_at_298_K_J_per_mol_K": -169, "ωB97M-V_Gibbs_energy_at_1_bar_kJ_per_mol": {"298 K": 62, "500 K": 95, "700 K": 128}, "D3(BJ)_dispersion's_part_of_PBE0's_value_kJ_per_mol": -18.9}, "saddle_in_PBE0-D3(BJ)": {"imaginary_wavenumber_cm⁻¹": 561, "breaking": [{"bond": "S–H", "length_Å": 1.516, "order": 0.62}, {"bond": "Hf–C", "length_Å": 2.319, "order": 0.57}], "forming": [{"bond": "C–H", "length_Å": 1.628, "order": 0.24}, {"bond": "Hf–S", "length_Å": 2.862, "order": 0.29}], "moving_hydrogen's_intrinsic_charge_e": 0.15, "centre's_intrinsic_charge_e": 1.44, "atoms_Å": "Hf 0.000 0.000 0.000; C 0.887 2.356 2.015; C 0.266 0.960 1.965; H 0.278 3.088 1.479; H 1.006 2.726 3.038; H 1.877 2.375 1.552; H -0.700 0.961 2.490; H 0.891 0.247 2.527; C -2.840 1.157 -0.140; C -2.123 0.069 -0.932; H -3.580 1.695 -0.740; H -3.364 0.736 0.722; H -2.151 1.916 0.250; H -2.834 -0.663 -1.323; H -1.647 0.498 -1.830; C 0.834 -2.490 -1.497; C 1.456 -1.589 -0.427; H 1.551 -3.196 -1.928; H 0.011 -3.088 -1.094; H 0.430 -1.917 -2.341; H 2.362 -1.107 -0.820; H 1.762 -2.173 0.446; C 1.003 1.161 -2.864; C 0.819 1.524 -1.392; H 0.053 0.902 -3.342; H 1.661 0.296 -2.983; H 1.437 1.975 -3.454; H 1.791 1.804 -0.957; H 0.201 2.431 -1.301; S -1.498 -2.104 1.233; H -1.851 -1.163 0.098; H -2.063 -1.269 2.118"}}, "rates": {"method": "Transition-state theory for this one path, with no tunnelling or recrossing, for a free precursor molecule in 100 Pa of the co-reactant. It's capped where the step or its reverse would outrun the collisions of hard spheres 5 Å across. Where the two bind by over about 90 kJ/mol, most of the precursor can be held as their complex, and reacts more slowly than this. It's the forward rate alone, in the high-pressure limit, so a small molecule at a reactor's pressure can be far slower, and a surface far faster. The rates aren't checked against measurements, and an error of 10 kJ/mol changes one 8-fold at 300 °C. The methods share their entropies, whose error can be tenfold too, and isn't in the spread.", "200 °C": {"log10_of_the_rate_per_s": {"ωB97M-V": 0.0, "PBE0-D3(BJ)": 1.4, "r²SCAN-D4": 1.7, "ωB97M(2)": 0.3, "CCSD(T)": 0.4}, "spread_across_methods_in_powers_of_ten": 1.7, "in_ωB97M-V": {"set_by": "the saddle", "ΔH_kJ_per_mol": 12, "log10_of_the_prefactor_of_exp(−ΔH/RT)_per_s": 1.2}}, "300 °C": {"log10_of_the_rate_per_s": {"ωB97M-V": 0.3, "PBE0-D3(BJ)": 1.5, "r²SCAN-D4": 1.7, "ωB97M(2)": 0.5, "CCSD(T)": 0.6}, "spread_across_methods_in_powers_of_ten": 1.4, "in_ωB97M-V": {"set_by": "the saddle", "ΔH_kJ_per_mol": 12, "log10_of_the_prefactor_of_exp(−ΔH/RT)_per_s": 1.4}}, "400 °C": {"log10_of_the_rate_per_s": {"ωB97M-V": 0.5, "PBE0-D3(BJ)": 1.5, "r²SCAN-D4": 1.8, "ωB97M(2)": 0.7, "CCSD(T)": 0.8}, "spread_across_methods_in_powers_of_ten": 1.2, "in_ωB97M-V": {"set_by": "the saddle", "ΔH_kJ_per_mol": 13, "log10_of_the_prefactor_of_exp(−ΔH/RT)_per_s": 1.5}}}, "species": [{"species": "HfEt4", "name": "tetraethylhafnium", "formula": "C8H20Hf", "spin": "singlet", "starts_relaxed": {"by the learned potential": 32, "by DFT, until clearly higher": 3}, "in_PBE0-D3(BJ)": {"bonds_to_the_centre": [{"ligand": "Et", "count": 4, "distances_Å": {"Hf–C": 2.208}, "bond_order": 0.85, "relaxed_force_constant_N_per_m": 187, "ligand's_intrinsic_charge_e": -0.38}], "angles_degrees": {"C–Hf–C": [108, 109, 110, 111]}, "centre's_charge_e": {"intrinsic": 1.51, "Bader": 2.26}, "dipole_moment_D": 0.0, "highest_filled_level_eV": -6.73, "orbital_gap_eV": 6.16, "zero_point_energy_kJ_per_mol": 661.3, "entropy_at_298_K_J_per_mol_K": 564, "strongest_harmonic_infrared_bands_[cm⁻¹,km/mol]": [[431, 72], [906, 58], [3020, 193], [3076, 138], [3092, 130]], "atoms_Å": "Hf 0.000 0.000 0.000; C -2.874 0.414 1.051; C -2.025 0.868 -0.140; H -3.021 -0.670 1.054; H -2.407 0.672 2.007; H -3.870 0.867 1.061; H -1.942 1.964 -0.147; H -2.515 0.599 -1.084; C 0.539 2.302 2.158; C 1.074 0.955 1.670; H 1.118 2.711 2.992; H 0.557 3.054 1.364; H -0.497 2.229 2.498; H 1.079 0.227 2.497; H 2.128 1.055 1.370; C 1.963 -0.850 -2.378; C 1.110 0.316 -1.877; H 1.363 -1.747 -2.556; H 2.480 -0.624 -3.317; H 2.734 -1.127 -1.653; H 1.736 1.210 -1.743; H 0.366 0.597 -2.639; C -1.176 -2.774 -0.673; C -0.211 -2.169 0.351; H -1.271 -3.860 -0.579; H -2.184 -2.360 -0.575; H -0.853 -2.580 -1.702; H 0.777 -2.643 0.264; H -0.555 -2.380 1.372"}}, {"species": "H2S", "name": "hydrogen sulfide", "formula": "H2S", "smiles": "S", "spin": "singlet"}, {"species": "HfEt3(SH)", "name": "triethyl(sulfanyl)hafnium", "formula": "C6H16HfS", "spin": "singlet", "starts_relaxed": {"by the learned potential": 32, "by DFT, until clearly higher": 3}, "in_PBE0-D3(BJ)": {"bonds_to_the_centre": [{"ligand": "Et", "count": 3, "distances_Å": {"Hf–C": 2.195}, "bond_order": 0.86, "relaxed_force_constant_N_per_m": 194, "ligand's_intrinsic_charge_e": -0.36}, {"ligand": "SH", "count": 1, "distances_Å": {"Hf–S": 2.446}, "bond_order": 1.04, "relaxed_force_constant_N_per_m": 179, "ligand's_intrinsic_charge_e": -0.34}], "angles_degrees": {"C–Hf–C": [104, 107, 109], "C–Hf–S": [110, 112, 114]}, "centre's_charge_e": {"intrinsic": 1.41, "Bader": 2.25}, "dipole_moment_D": 1.72, "highest_filled_level_eV": -6.97, "orbital_gap_eV": 6.1, "zero_point_energy_kJ_per_mol": 518.8, "entropy_at_298_K_J_per_mol_K": 541, "strongest_harmonic_infrared_bands_[cm⁻¹,km/mol]": [[431, 48], [3021, 83], [3077, 64], [3090, 54], [3100, 55]], "atoms_Å": "Hf 0.000 0.000 0.000; C 1.583 0.468 2.613; C 0.215 0.821 2.024; H 1.743 -0.614 2.652; H 2.398 0.892 2.021; H 1.709 0.840 3.635; H 0.074 1.910 2.010; H -0.591 0.420 2.655; C -2.734 -0.771 -1.454; C -2.043 0.372 -0.709; H -2.188 -1.051 -2.358; H -2.808 -1.670 -0.838; H -3.751 -0.513 -1.765; H -2.623 0.654 0.184; H -2.026 1.277 -1.334; C -0.659 -2.660 1.429; C 0.207 -2.168 0.267; H -0.686 -3.751 1.500; H -1.701 -2.331 1.336; H -0.295 -2.287 2.390; H 1.253 -2.464 0.411; H -0.110 -2.644 -0.672; S 1.732 0.898 -1.475; H 0.795 1.346 -2.335"}}, {"species": "C2H6", "name": "ethane", "formula": "C2H6", "smiles": "CC", "spin": "singlet"}], "run_times": ["search over shapes, conformers and spins, with the learned potential OrbMol-v2, 4 runs (3 to 29 atoms): 12 to 189 s each on 4 vCPUs (AMD EPYC, Intel Xeon).", "PBE0-D3(BJ) relaxations and vibrations, in the DFT code, 2 runs (24 to 29 atoms): 539 to 740 s each on 16 vCPUs (AMD EPYC).", "single points in four functionals, with PBE0's charges and bond orders, in the DFT code, 3 runs (24 to 32 atoms): 142 to 238 s each on 16 vCPUs (AMD EPYC).", "PBE0-D3(BJ) relaxations and vibrations, in the DFT code, 2 runs (3 to 8 atoms): 8 to 12 s each on 4 vCPUs (AMD EPYC).", "single points in four functionals, with PBE0's charges and bond orders, in the DFT code, 2 runs (3 to 8 atoms): 10 to 19 s each on 4 vCPUs (AMD EPYC).", "PBE0 single points without and with spin–orbit coupling, in the DFT code, 2 runs (24 to 29 atoms): 23 to 25 s each on 8 vCPUs (AMD EPYC).", "CCSD(T) in a triple-zeta basis, and MP2 in a quadruple-zeta one, in the DFT code (29 atoms): 41 s on one H200.", "PBE0 single points without and with spin–orbit coupling, in the DFT code, 2 runs (3 to 8 atoms): 3 to 5 s each on 4 vCPUs (AMD EPYC).", "CCSD(T) in a triple-zeta basis, and MP2 in a quadruple-zeta one, in the DFT code, 2 runs (3 to 8 atoms): 7 to 8 s each on 4 vCPUs (AMD EPYC).", "CCSD(T) in a triple-zeta basis, and MP2 in a quadruple-zeta one, in the DFT code (24 atoms): 690 s on 32 vCPUs (AMD EPYC).", "search for the saddle point, with the learned potential OrbMol-v2 (32 atoms): 1,219 s on 4 vCPUs (AMD EPYC).", "PBE0-D3(BJ) saddle search and vibrations, in the DFT code (32 atoms): 298 s on 16 vCPUs (AMD EPYC).", "PBE0 single points without and with spin–orbit coupling, in the DFT code (32 atoms): 32 s on 16 vCPUs (AMD EPYC).", "CCSD(T) in a triple-zeta basis, and MP2 in a quadruple-zeta one, in the DFT code (32 atoms): 66 s on one H100."]}